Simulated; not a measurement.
{"formula": "La4Cu6MnS10", "space_group": "P-1", "property": "relaxed structure and ground state", "method": {"name": "PBEsol", "program": "dft", "in_general": "The crystal is relaxed with density functional theory in a plane-wave PAW code, using PBEsol, a GGA functional, with spin. DFT starts from a learned potential's guess (PET-MAD or PET-OMat) where that lies near the starting structure, and from the starting structure too where the guess goes far. A few collinear magnetic orders are tried wherever a moment survives, and the relaxation keeps the starting symmetry unless such an order lowers it. All this is at 0 K, for perfectly ordered crystals, without zero-point energy, spin–orbit coupling, a Hubbard U or long-range dispersion forces."}, "structure": {"cell": {"a": 6.473, "b": 7.217, "c": 8.703, "alpha": 83.32, "beta": 74.23, "gamma": 89.81}, "sites": [["La", "2i", 0.2245, 0.4261, 0.6745], ["La", "2i", 0.4423, 0.089, 0.2529], ["Cu", "2i", 0.0523, 0.8343, 0.5469], ["Cu", "2i", 0.1708, 0.4055, 0.074], ["Cu", "2i", 0.2699, 0.7119, 0.1537], ["Mn", "1a", 0, 0, 0], ["S", "2i", 0.0224, 0.9192, 0.2829], ["S", "2i", 0.1861, 0.412, 0.3326], ["S", "2i", 0.177, 0.6936, 0.9174], ["S", "2i", 0.3737, 0.2042, 0.9274], ["S", "2i", 0.4088, 0.7711, 0.4987]], "relaxed_in": "PBEsol", "starting_structure": "a measured one from the Crystallography Open Database", "before_relaxation": {"space_group": "P-1", "cell": {"a": 6.608, "b": 7.325, "c": 8.784, "alpha": 83.46, "beta": 74.4, "gamma": 90}, "sites": [["La", "2i", 0.2226, 0.4264, 0.6741], ["La", "2i", 0.4391, 0.0902, 0.2543], ["Cu", "2i", 0.0617, 0.8378, 0.5549], ["Cu", "2i", 0.1653, 0.4006, 0.0739], ["Cu", "2i", 0.2822, 0.6996, 0.1607], ["Mn", "1a", 0, 0, 0], ["S", "2i", 0.028, 0.9134, 0.2838], ["S", "2i", 0.182, 0.4085, 0.3344], ["S", "2i", 0.1878, 0.6903, 0.9166], ["S", "2i", 0.3669, 0.199, 0.9267], ["S", "2i", 0.4161, 0.7692, 0.4976]]}}, "values": {"volume_Å3_per_atom": 18.5, "density_g_per_cm3": 5.61, "formation_energy_eV_per_atom": -1.231, "band_gap_eV": 1.14, "least_direct_gap_eV": 1.2, "magnetic_order": "antiferromagnetic", "net_spin_moment_μB_per_formula_unit": 0.0, "largest_atomic_spin_moment_μB": 4.07}, "measured": ["Measured at an unlisted temperature: a = 6.608 Å, b = 7.325 Å, c = 8.784 Å, α = 83.46°, β = 74.40° and γ = 90.00° (Ijjaali et al., Journal of Solid State Chemistry 172, 127, 2003; COD 1531571). The relaxed volume is 4.5% smaller. In the measured cell, the relaxed fractional coordinates put every atom within 0.15 Å of its measured place."], "notes_on_the_results": {"notes": ["Relaxed La₄Cu₆MnS₁₀: space group P-1, 21 atoms in the primitive cell, 18.50 Å³ per atom, 5.61 g/cm³", "Neighbours: La1 has 7 S at 2.85 to 3.07 Å and 4 Cu at 3.22 to 3.38 Å [1 more S at 3.79 Å]. La2 has 7 S at 2.85 to 3.01 Å and 4 Cu at 3.24 to 3.42 Å [1 more S at 4.01 Å]. Cu1 has 4 S at 2.28 to 2.41 Å, 1 Cu at 2.58 Å and 3 La (1 at 3.28, 1 at 3.32 and 1 at 3.42 Å) [CuS₄ tetrahedron, angles 102 to 116°]. Cu2 has 4 S (1 at 2.23, 1 at 2.28 and 2 at 2.34 Å), 1 Cu at 2.53 Å, 3 La (1 at 3.22, 1 at 3.37 and 1 at 3.38 Å) and 1 Mn at 3.32 Å [CuS₄ tetrahedron, angles 98 to 118°; 1 more Cu at 3.09 Å]. Cu3 has 4 S at 2.28 to 2.48 Å, 1 Cu at 2.53 Å, 1 Mn at 3.12 Å and 2 La at 3.24 and 3.25 Å [CuS₄ tetrahedron, angles 103 to 119°]. Mn has 6 S (2 at 2.51, 2 at 2.57 and 2 at 2.72 Å) [MnS₆ octahedron, angles 84 to 96°]. S1 has 3 Cu (1 at 2.34, 1 at 2.37 and 1 at 2.41 Å), 1 Mn at 2.51 Å and 2 La at 2.90 and 2.92 Å. S2 has 3 Cu (1 at 2.28, 1 at 2.31 and 1 at 2.48 Å) and 3 La (1 at 2.90, 1 at 2.91 and 1 at 3.07 Å). S3 has 3 Cu (1 at 2.31 and 2 at 2.34 Å), 1 Mn at 2.57 Å and 2 La at 2.87 and 2.98 Å. S4 has 2 Cu at 2.23 and 2.28 Å (113° apart), 1 Mn at 2.72 Å and 3 La (1 at 2.85, 1 at 2.94 and 1 at 3.01 Å). S5 has 1 Cu at 2.28 Å and 4 La (1 at 2.85, 1 at 2.87 and 2 at 2.91 Å). The shortest La–Mn distance is 3.78 Å.", "Formation energy: −1.231 eV per atom, from double hcp La (space group P6_3/mmc), fcc Cu (space group Fm-3m), α-Mn (space group I-43m, taken as ferrimagnetic, unlike the real metal) and orthorhombic S₈ (space group Fddd).", "Magnetism: antiferromagnetic, with no net moment. Spins are opposed in all of the Mn–Mn pairs at 6.47 Å and in all at 7.22 Å. The spins form alternating (111) layers, 4.6 Å apart. The moments within atomic spheres, whose radii are about 0.4 of each atom's shortest bond and so grow with it, are Mn ±4.07 μB. With these spins parallel, the net moment is 5.00 μB per formula unit, which counts the spin outside the spheres too.", "This is the lowest state found from eight collinear starts. On the structure relaxed from parallel spins, rougher runs with fewer k-points give the states these energies in meV per Mn, by the share of Mn–Mn pairs that are opposed: this order (all at 6.47 Å, all at 7.22 Å and all at 8.70 Å), −10.5; none at 6.47 Å, all at 7.22 Å and all at 8.70 Å, −9.2; all at 6.47 Å, none at 7.22 Å and all at 8.70 Å, −8.0; all at 6.47 Å, all at 7.22 Å and none at 8.70 Å, −7.5; parallel, 0. With the full k-points, and relaxed only where that promised a gain, this state lies 10.8 meV per Mn below parallel spins. Relaxing this order promised next to no gain, so its structure is the one to which the parallel start relaxed. The list leaves out further states, from −6.7 up.", "Band gap (PBEsol): 1.14 eV, indirect. The least direct gap is 1.20 eV. That is in the zone of the magnetic cell, which is twice as large as the crystal's primitive cell and folds its bands."]}, "run_times": {"this_calculation": ["The learned potential PET-OMat, first guess at the structure, which DFT may not use (21 atoms): 13 s on 4 vCPUs (AMD EPYC).", "PBEsol single point (21 atoms, 30 k-points, spin-polarised): 28 s on 4 vCPUs (AMD EPYC).", "PBEsol single point, 16 runs (spin-polarised): from 8 s (21 atoms, 36 k-points, light settings) to 42 s (42 atoms, 60 k-points) on 16 vCPUs, summing to 5.4 min.", "PBEsol relaxation, 2 runs (21 atoms, spin-polarised): 17 s (48 k-points, 2 steps) and 18 s (30 k-points, 6 steps) on 16 vCPUs (AMD EPYC).", "PBEsol single point with band energies, 3 runs (42 atoms, 60 k-points, spin-polarised): from 66 s (bands at 30 k-points) to 2.1 min (bands at 77 k-points) on 16 vCPUs (AMD EPYC), summing to 5.1 min.", "Together these used 3.0 vCPU-hours."]}}